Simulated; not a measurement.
{"formula": "CaSeO3", "space_group": "P2_1", "property": "elastic stiffness", "method": {"name": "r²SCAN, from the stresses under strains of about 1% with the atoms relaxed, at 0 K", "program": "dft", "known_error": "In our tests of r²SCAN on semiconductors and insulators without moments, the bulk modulus was typically 6% from the measured one (167 crystals), and the shear modulus 4%, mostly too high (57)."}, "notes": ["The constants are the independent ones, in Voigt's notation, with x along a and y in the plane of a and b.", "The first three moduli are a polycrystal's, as Hill's means of Reuss's and Voigt's bounds, and they give the sound speeds and the Debye temperature. The hydrostatic bulk modulus is a single crystal's, in the limit of zero pressure. The minimum conductivity is Cahill's estimate of what vibrations alone would carry in the same solid fully disordered, at high temperature, and isn't the crystal's.", "An elastically stable crystal can still have unstable vibrations.", "The remaining notes are on the crystal's structure and ground state.", "The gap in r²SCAN is typically 20 to 30% too narrow, by our tests."], "caution": "Some of these results are doubtful; see the notes after them.", "values": {"bulk_modulus_GPa": 22.6, "shear_modulus_GPa": 15.1, "young_modulus_GPa": 37.1, "poisson_ratio": 0.23, "elastically_stable": true, "elastic_constants_GPa": {"C11": 17.6, "C12": 14.7, "C13": 12.5, "C22": 92.0, "C23": 16.4, "C33": 58.7, "C44": 18.6, "C55": 13.9, "C66": 14.8, "C15": -0.7, "C25": 4.8, "C35": -10.3, "C46": -3.3}, "density_g_per_cm3": 3.31, "hydrostatic_bulk_modulus_GPa": 16.8, "bulk_modulus_bounds_GPa": [16.8, 28.4], "shear_modulus_bounds_GPa": [12.5, 17.8], "universal_anisotropy_index": 2.8, "bulk_over_shear_modulus": 1.49, "young_moduli_along_x_y_z_GPa": [13.5, 75.4, 41.7], "linear_compressibilities_along_x_y_z_per_TPa": [51.2, 1.02, 7.18], "longitudinal_sound_speed_km_per_s": 3.6, "transverse_sound_speed_km_per_s": 2.14, "mean_sound_speed_km_per_s": 2.37, "debye_temperature_K": 276, "minimum_lattice_thermal_conductivity_W_per_m_K": 0.67}, "structure": {"cell": {"a": 8.577, "b": 5.586, "c": 11.194, "beta": 110.32}, "sites": [["Ca", "2a", 0.0029, 0, 0.1363], ["Ca", "2a", 0.0215, 0.051, 0.614], ["Ca", "2a", 0.2971, 0.0109, 0.9523], ["Se", "2a", 0.2277, 0.5137, 0.1637], ["Se", "2a", 0.2843, 0.0666, 0.4697], ["Se", "2a", 0.3206, 0.5651, 0.7674], ["O", "2a", 0.0564, 0.5747, 0.2012], ["O", "2a", 0.1604, 0.2817, 0.0579], ["O", "2a", 0.1643, 0.7565, 0.7657], ["O", "2a", 0.1661, 0.8385, 0.4928], ["O", "2a", 0.1779, 0.2916, 0.5104], ["O", "2a", 0.1987, 0.7396, 0.0552], ["O", "2a", 0.2285, 0.0867, 0.3106], ["O", "2a", 0.2318, 0.3095, 0.7995], ["O", "2a", 0.4565, 0.653, 0.9119]], "relaxed_in": "r²SCAN", "starting_structure": "a calculated one from the Alexandria database"}, "ground_state": {"method": "r²SCAN", "program": "dft", "energy_above_hull_meV_per_atom": 14, "magnetic_order": "none"}, "notes_on_the_results": {"notes": ["The crystal is so anisotropic that its polycrystal's moduli are only a rough guide.", "The remaining notes are on the crystal's structure and ground state.", "The crystal lies 14 meV per atom above another structure of this formula, one from the Materials Project in space group P2_1/c."]}, "run_times": {"this_property": ["r²SCAN relaxation in a fixed cell for the elastic constants, 9 runs (30 atoms, 36 k-points): from 33 s (2 steps) to 2.7 min (6 steps) on 16 vCPUs (Intel Xeon), summing to 11 min."]}}